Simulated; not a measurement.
{"formula": "TiAuSi", "space_group": "Pnma", "property": "Bader charges", "method": {"name": "r²SCAN, with Bader's analysis of the density", "program": "our DFT code", "known_error": "In our tests on over 100 crystals, our DFT code's and VASP's mean charges of an element differed by 0.01 e in the median, and by about 0.3 e at most, in perchlorates, where our DFT code's match a calculation with all the electrons."}, "notes": ["A Bader charge is not an oxidation state: in a salt it's usually smaller, and in an alloy it also counts how the atoms share the space.", "Our own script averages the atoms' charges, and gives any maximum of the density on a bond between two like atoms of a non-metal or metalloid to those atoms.", "Electrons between the atoms, as in an electride, count as an atom's unless the density has a maximum there.", "The values leave out spin–orbit coupling."], "values": {"mean_charges_e": {"Ti": 1.39, "Au": -1.35, "Si": -0.04}, "mean_basin_volumes_Å3": {"Ti": 10.9, "Au": 21.5, "Si": 14.8}}, "structure": {"cell": {"a": 6.432, "b": 3.895, "c": 7.535}, "sites": [["Ti", "4c", 0.0206, 0.25, 0.1745], ["Au", "4c", 0.1623, 0.25, 0.5732], ["Si", "4c", 0.2593, 0.25, 0.8824]], "relaxed_in": "r²SCAN", "starting_structure": "a calculated one from the Alexandria database"}, "ground_state": {"method": "r²SCAN", "program": "our DFT code", "energy_above_hull_meV_per_atom": 48, "magnetic_order": "none"}, "run_times": {"this_property": ["Our DFT code, r²SCAN single point with Bader charges (12 atoms, 480 k-points): 16 s on 16 vCPUs (AMD EPYC)."]}}